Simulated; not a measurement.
{"formula": "KTlSiS3", "space_group": "C2/m", "property": "electric field gradients and quadrupole couplings", "method": {"name": "r²SCAN+rVV10", "program": "dft", "known_error": "In our tests on 74 crystals, 83 quadrupole couplings of various elements lay typically 10% from the measured ones, and within 25% four times in five, though small ones can be far off."}, "notes": ["The gradients are for atoms at rest. Vzz is the tensor's principal value of largest size. A coupling is the size of eQVzz/h, for the isotope's tabulated quadrupole moment Q (Stone, IAEA, INDC(NDS)-0833, 2021). A site's number counts its element's sites in the structure's order.", "Spin–orbit coupling is left out, which can move the gradients at and beside Tl. In our tests it moved some heavy elements' by next to nothing, and Bi's in Bi₂Se₃ by over half.", "We haven't compared a gradient at Tl with measurement, so the known error doesn't cover it.", "The remaining notes are on the crystal's structure and ground state.", "The gap in r²SCAN+rVV10 is typically 20 to 30% too narrow, by our tests."], "caution": "Some of these results are doubtful; see the notes after them.", "values": {"sites": {"K": {"Vzz_1e21_V_per_m2": 1.26, "asymmetry": 0.27, "Vzz_axis": "at 45° to its shortest bond (to S)", "isotope": "39K", "quadrupole_coupling_size_MHz": 1.83, "highest_NQR_line_MHz": 0.928}, "Tl": {"Vzz_1e21_V_per_m2": -10.2, "asymmetry": 0.2}, "Si": {"Vzz_1e21_V_per_m2": -2.64, "asymmetry": 0.97}, "S1": {"Vzz_1e21_V_per_m2": -11.1, "asymmetry": 0.67, "isotope": "33S", "quadrupole_coupling_size_MHz": 18.7, "highest_NQR_line_MHz": 10.0}, "S2": {"Vzz_1e21_V_per_m2": 9.45, "asymmetry": 0.17, "isotope": "33S", "quadrupole_coupling_size_MHz": 15.9, "highest_NQR_line_MHz": 7.97}, "S3": {"Vzz_1e21_V_per_m2": 10.4, "asymmetry": 0.24, "isotope": "33S", "quadrupole_coupling_size_MHz": 17.4, "highest_NQR_line_MHz": 8.78}}}, "structure": {"cell": {"a": 12.579, "b": 6.614, "c": 9.118, "beta": 123.18}, "sites": [["K", "4i", 0.1997, 0, 0.8186], ["Tl", "4i", 0.399, 0, 0.6071], ["Si", "4i", 0.1124, 0, 0.1798], ["S", "4g", 0, 0.2443, 0], ["S", "4i", 0.1064, 0, 0.4035], ["S", "4i", 0.2948, 0, 0.2268]], "relaxed_in": "r²SCAN+rVV10", "starting_structure": "a calculated one from the Open Quantum Materials Database"}, "ground_state": {"method": "r²SCAN+rVV10", "program": "dft", "energy_above_hull_meV_per_atom": 0, "magnetic_order": "none"}, "notes_on_the_results": {"notes": ["Where the asymmetry is near 1, Vzz's sign and axis say little.", "The remaining notes are on the crystal's structure and ground state.", "The crystal's relaxation began in space group P-1 with 12 atoms in the primitive cell, and ended within 0.03 Å of the higher symmetry of space group C2/m."]}, "run_times": {"this_property": ["r²SCAN+rVV10 single point with electric field gradients (12 atoms, 140 k-points): 14 s on 16 vCPUs (Intel Xeon)."]}}